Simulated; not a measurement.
{"fragment": "CH3CN", "formula": "C2H3N", "face": "CoSi₂(111)", "about": "Part of a network of reactions for the thermal atomic layer deposition of CoSi2 on itself. The slab was cut from the crystal at rev-vdW-DF2's lattice (a = 5.349 Å), and is 10.7 Å thick, with its lowest 50% of atoms held and Si outermost. In rev-vdW-DF2 it had the lowest surface energy of 18 endings of 9 low-index faces that aren't polar, each in its smallest cell, at chemical potentials midway between those of the film's equilibria with its two neighbouring solids. In rev-vdW-DF2's tests of this slab with Cl, CO and an adatom, a finer k-mesh than the energies' moved an energy of adsorption by up to 0.02 eV (1.6%), a wider cell (where the site was the same) by 0.01 eV (1.2%), and more held layers by 0.09 eV (7.5%), where the percentages are of those energies' mean size.", "method": "Plane-wave PAW DFT. rev-vdW-DF2 made the structures and vibrations, from starts that learned potentials proposed, and r²SCAN+rVV10, optB88-vdW and RPBE are single points on those structures. optB88-vdW is close kin to rev-vdW-DF2, so their agreement shows little, and RPBE has no dispersion, so it binds large fragments too weakly. A star marks what is adsorbed. Each fragment is alone in its cell on a clean face, where a film that grows is crowded and rough. Energies are electronic, with no zero-point energy unless they say so. The slab is Co36Si72, with its lowest 54 atoms held, in a cell of 1.12 nm² by 27.5 Å, with a dipole correction. Its k-mesh is 2×2 shifted for structures and 3×3 shifted for energies, which are extrapolated from a Gaussian smearing of 0.2 eV. Each energy had a search for lower electronic states. rev-vdW-DF2's also tested for a magnet, and the other methods have spin only where it found one. Free molecules and solids were relaxed in rev-vdW-DF2 too, in cells and meshes of their own, and each method has one cutoff for them and the slab. Atoms count as bonded within 1.22 times the sum of their covalent radii plus 0.1 Å, and hollows of different stacking aren't told apart. Wavenumbers are with the slab held still, so by the reduced mass the stretch of a bond to one of its atoms is too low, by up to about half where that atom is much the lighter.", "search": "The learned potential PET-MAD relaxed 112 starts, which were made by docking it at random sites. It then tried 64 changes to the lowest. Another learned potential relaxed 144 more starts. DFT relaxed 4 of the proposed structures.", "known_errors": ["Against 9 binding energies of H, O and small molecules on Ru, Rh and Ir, derived from measurements, the mean absolute error was 0.33 eV (29% of the mean size) in rev-vdW-DF2, 0.49 (43%) in r²SCAN+rVV10, 0.33 (29%) in optB88-vdW and 0.29 (25%) in RPBE. In rev-vdW-DF2, all of them were too strong. RPBE's error is mostly that of NH₃ and two alkanes, which it binds too weakly or not at all. In rev-vdW-DF2, 7 differences between them of over 0.2 eV (0.61 on average) were 25% off, and 100% had the right sign. So rev-vdW-DF2 missed our pass mark (0.2 eV and 25%, with differences under 50% off and 85% right in sign). Trends between faces are barely tested. No measured case had a halogen, a precursor or a large ligand, or was on Mo or a compound.", "A random 75 early fragments were searched again, about three times as hard and from another seed. In rev-vdW-DF2 that found a state over 0.1 eV lower (3% of a mean formation energy) in 6 of them, by at most 0.8 eV. The larger ones among them had had about 50 to 65 starts on PET-MAD, where later ones have 112."], "adsorption_energy_eV": {"reaction": "CH3CN(g) → CH3CN*", "rev-vdW-DF2": -1.25, "r²SCAN+rVV10": -1.5, "optB88-vdW": -1.18, "RPBE": -0.4, "range": "1.10 eV, 102% of their mean size (0.32 eV without RPBE)", "signs": "agree"}, "formation_energy_eV": {"reaction": "2 CH4(g) + NH3(g) → CH3CN* + 4 H2(g)", "rev-vdW-DF2": 2.16, "r²SCAN+rVV10": 2.33, "optB88-vdW": 2.12, "RPBE": 3.09, "range": "0.97 eV, 40% of their mean size (0.21 eV without RPBE)", "signs": "agree"}, "desorption": {"about": "Whole, by detailed balance with an ideal gas, assuming that every collision sticks with no barrier, on 15 sites a nm². It may react sooner. The adsorbate's atoms vibrate harmonically on a rigid slab, with imaginary modes and those under 50 cm⁻¹ raised to that, which understates the entropy of what is loosely bound.", "°C": [200, 300, 400], "rev-vdW-DF2_zero_point_change_on_adsorbing_eV": 0.04, "free_energy_of_adsorption_at_10_Pa_eV": {"rev-vdW-DF2": [0.05, 0.31, 0.57], "r²SCAN+rVV10": [-0.21, 0.05, 0.31], "optB88-vdW": [0.11, 0.37, 0.63]}, "log10_rate_constant_per_s": {"rev-vdW-DF2": [4.6, 6.8, 8.3], "r²SCAN+rVV10": [1.8, 4.5, 6.4], "optB88-vdW": [5.3, 7.3, 8.8], "range": [3.5, 2.8, 2.4]}, "unbound_at_this_structure_or_too_weakly_bound_for_a_rate_in": ["RPBE"]}, "in_rev-vdW-DF2": {"bonded": "C to 1 Co and 1 Si; N to 1 Co and 1 Si", "bonds_to_the_slab_Å": {"C5–Si(s)": [1.98], "C5–Co(s)": [2.12], "N6–Si(s)": [1.74], "N6–Co(s)": [2.03]}, "own_bonds_Å": {"C1–H2": 1.1, "C1–H3": 1.1, "C1–H4": 1.1, "C1–C5": 1.51, "C5–N6": 1.31}, "bader_charge_e": -1.4, "bader_charges_e": {"C1": 0.02, "H2": 0.03, "H3": 0.04, "H4": 0.03, "C5": 0.01, "N6": -1.52}, "work_function_eV": {"clean": 5.15, "with_it": 4.74}, "d_band_centre_of_the_bonded_atoms_when_clean_eV": -1.26, "largest_move_of_a_slab_atom_Å": 0.16, "wavenumbers_cm-1": "108 144 201 254 330 361 405 592 940 968 1048 1330 1387 1407 1424 2928 2996 3017", "poses_and_their_eV_above_it_on_the_structures_mesh": [["C to 1 Co and 1 Si; N to 1 Co and 1 Si", 0.0], ["C to 1 Co; N to 1 Co and 1 Si", 0.26]], "structure_Å": "C1 0.00 0.00 2.59; H2 -0.90 0.60 2.36; H3 0.55 0.52 3.39; H4 -0.29 -1.00 2.95; C5 0.89 -0.11 1.38; N6 1.67 -1.15 1.20; Co(s) 0.70 -0.91 -0.57; Si(s) 0.81 1.38 0.07; Si(s) 2.76 -1.97 0.12"}, "run_times": ["a search for a fragment's poses with the learned potential PET-MAD (114 atoms): 736 s on 16 vCPUs (AMD EPYC).", "relaxations with a learned potential, and not DFT (114 atoms): 19 s on one shared H100.", "rev-vdW-DF2 relaxation of a slab, 5 runs (108 to 114 atoms): 32 to 210 s each on 16 vCPUs (AMD EPYC).", "rev-vdW-DF2 single point on a slab, with a search for lower electronic states, 3 runs (108 to 114 atoms): 19 to 272 s each on 16 vCPUs (AMD EPYC).", "r²SCAN+rVV10 single point on a slab, with a search for lower electronic states, 2 runs (108 to 114 atoms): 115 to 124 s each on 16 vCPUs (AMD EPYC).", "optB88-vdW single point on a slab, with a search for lower electronic states, 2 runs (108 to 114 atoms): 45 to 72 s each on 16 vCPUs (AMD EPYC).", "RPBE single point on a slab, with a search for lower electronic states, 2 runs (108 to 114 atoms): 34 to 61 s each on 16 vCPUs (AMD EPYC).", "rev-vdW-DF2 force constants of an adsorbate by finite differences in the DFT code (114 atoms): 528 s on 16 vCPUs (AMD EPYC)."]}